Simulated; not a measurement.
{"formula": "C14H16FeN2O6", "space_group": "P2_1/c", "property": "Bader charges", "method": {"name": "r²SCAN+rVV10, with Bader's analysis of the density", "program": "our DFT code", "known_error": "In our tests on over 100 crystals, our DFT code's and VASP's mean charges of an element differed by 0.01 e in the median, and by about 0.3 e at most, in perchlorates, where our DFT code's match a calculation with all the electrons."}, "notes": ["Sites are numbered by element in the order of the structure's list, and are given only where an element's atoms differ by 0.05 e or more.", "A Bader charge is not an oxidation state: in a salt it's usually smaller, and in an alloy it also counts how the atoms share the space.", "Our own script averages the atoms' charges, and gives any maximum of the density on a bond between two like atoms of a non-metal or metalloid to those atoms.", "The remaining notes are on the crystal's structure and ground state.", "Without a U, the gap in r²SCAN+rVV10 of a compound with moments on an open d shell can be several times too narrow.", "r²SCAN+rVV10 can choose the wrong magnetic order, or give one to a crystal that really has none."], "caution": "Some of these results are doubtful; see the notes after them.", "values": {"mean_charges_e": null}, "structure": {"cell": {"a": 9.113, "b": 8.41, "c": 11.056, "beta": 124.83}, "sites": [["N", "4e", 0.2579, 0.0696, 0.0554], ["H", "4e", 0.0183, 0.1542, 0.2004], ["H", "4e", 0.0899, 0.5151, 0.7872], ["H", "4e", 0.1504, 0.1779, 0.8548], ["H", "4e", 0.1754, 0.0441, 0.64], ["H", "4e", 0.2792, 0.7044, 0.3438], ["H", "4e", 0.3014, 0.0426, 0.5648], ["H", "4e", 0.3898, 0.5335, 0.7611], ["H", "4e", 0.4413, 0.2283, 0.4113], ["Fe", "2a", 0, 0, 0], ["C", "4e", 0.1456, 0.6676, 0.0241], ["C", "4e", 0.2615, 0.5298, 0.1231], ["C", "4e", 0.2735, 0.153, 0.9602], ["C", "4e", 0.4085, 0.6668, 0.3714], ["C", "4e", 0.408, 0.0346, 0.1873], ["C", "4e", 0.4223, 0.5797, 0.2707], ["C", "4e", 0.437, 0.2045, -0.0071], ["O", "4e", 0.0895, 0.0583, 0.2172], ["O", "4e", 0.0962, 0.6672, 0.8914], ["O", "4e", 0.1028, 0.7277, 0.5797]], "relaxed_in": "r²SCAN+rVV10", "starting_structure": "a measured one from the Crystallography Open Database"}, "ground_state": {"method": "r²SCAN+rVV10", "program": "our DFT code", "energy_above_hull_meV_per_atom": 154, "magnetic_order": "ferromagnetic", "kind_of_order_is_decided_in_this_method": false}, "notes_on_the_results": {"notes": ["A run for this analysis departs from the ground state's: a moment differs by 2.00 μB. So one of the two isn't converged, or they are in different states. For that reason its figures, which follow, don't count as the crystal's values.", "Bader charges, in e, as each element's mean: N −1.32, H +0.22, Fe +1.41, C +0.38 and O −1.27.", "Where an element's atoms differ, their charges by site are: H1 +0.63, H2 +0.65, H3 +0.10, H4 +0.07, H5 +0.12, H6 +0.04, H7 +0.09, H8 +0.07, C1 +1.72, C2 −0.01, C3 +0.52, C4 −0.03, C5 +0.51, C6 +0.00 and C7 −0.03.", "The atoms' regions have mean volumes, in Å³, of: N 13.4, H 5.0, Fe 9.7, C 9.3 and O 16.2.", "The remaining notes are on the crystal's structure and ground state.", "The magnetic order is undecided, since the lowest states are too close to rank with confidence.", "The gap depends on the order: in r²SCAN+rVV10 and on the same k-points, another state, with opposed spins and no net moment, has a gap that is 0.09 eV wider."]}, "run_times": {"this_property": ["Our DFT code, r²SCAN+rVV10 single point with Bader charges (78 atoms, 64 k-points, spin-polarised): 6.9 min on 16 vCPUs (AMD EPYC)."]}}